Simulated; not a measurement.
{"material": "amorphous Ni₆₁Pt₂₂B₁₇", "nominal_atomic_percent": {"B": 17.0, "Ni": 61.0, "Pt": 22.0}, "how_its_cells_were_made": "The learned potential PET-MAD-S 1.6 cooled 6 melts of about 100 atoms (starting temperature 3500 to 3900 K) at 97 to 110 K/ps, with its pressure corrected to DFT's, to 45% of their starting temperature, and then to 300 K in a few ps. VASP, in r²SCAN at one k-point, without spin, then relaxed each glass's atoms and volume at 0 K. So fast a quench leaves more disorder than a real glass has, and the composition may really crystallise or unmix.", "cell": "Number 5 of 6. One cell's values scatter about the glass's.", "atoms_in_the_cell": {"B": 18, "Ni": 62, "Pt": 22}, "structure": {"method": "A learned potential's quench, relaxed in r²SCAN by VASP.", "cubic_cell_side_angstrom": 10.367, "positions_angstrom": {"B": [[1.51, 3.82, 4.04], [10.03, 8.98, 2.12], [7.7, 4.85, 9.16], [8.62, 0.84, 7.72], [7.29, 9.83, 4.09], [5.28, 7.42, 4.09], [6.36, 4.61, 4.31], [0.98, 9.34, 7.62], [10.34, 1.04, 4.79], [2.2, 5.96, 10.08], [9.14, 7.47, 8.53], [2.28, 6.2, 5.76], [5.64, 9.99, 7.01], [7.37, 2.3, 5.45], [4.22, 1.23, 0.28], [2.24, 10.33, 2.54], [8.97, 4.04, 2.36], [8.22, 9.48, 0.03]], "Ni": [[0.14, 2.6, 10.21], [0.72, 7.62, 8.85], [5.79, 8.98, 5.25], [5.87, 1.64, 9.55], [7.54, 3.14, 3.57], [4.26, 6.03, 6.66], [10.04, 2.94, 3.88], [7.21, 2.27, 7.47], [3.74, 10.13, 3.73], [0.19, 0.38, 2.78], [10.04, 0.04, 0.42], [4.22, 1.68, 2.27], [8.97, 3.3, 8.59], [4.58, 5.53, 4.22], [4.96, 1.52, 7.35], [1.73, 9.86, 9.38], [5.87, 3.86, 8.67], [7.67, 5.49, 3.17], [2.45, 3.9, 9.98], [3.87, 9.98, 6.25], [5.56, 6.63, 2.31], [5.47, 8.09, 7.64], [1.42, 9.04, 1.31], [4.55, 3.22, 0.24], [9.32, 2.18, 6.26], [9.34, 9.4, 8.69], [0.07, 1.1, 8.45], [6.98, 10.11, 8.38], [8.53, 1.05, 4.1], [2.82, 7.8, 10.26], [9.29, 9.14, 4.32], [9.56, 7.95, 0.28], [6.3, 5.66, 0.05], [8.07, 4.25, 5.64], [3.32, 7.84, 2.39], [2.14, 5.79, 3.7], [2.05, 0.66, 7.23], [2.9, 4.31, 5.58], [1.29, 2.31, 5.6], [3.1, 1.8, 9.01], [10.19, 5.32, 3.25], [6.52, 5.95, 7.88], [6.47, 6.32, 5.48], [7.3, 7.85, 3.78], [8.21, 9.86, 2.1], [2.01, 5.65, 7.67], [1.0, 7.96, 3.48], [9.25, 7.33, 2.56], [7.35, 3.38, 0.12], [7.4, 0.28, 6.09], [9.89, 10.15, 6.45], [7.33, 7.71, 1.24], [1.07, 6.59, 1.37], [8.26, 1.2, 9.74], [6.49, 1.63, 1.59], [5.12, 7.84, 0.23], [3.74, 9.85, 1.12], [1.96, 1.81, 3.38], [3.38, 3.7, 3.27], [6.38, 9.92, 0.32], [7.36, 7.86, 9.31], [3.66, 3.71, 7.77]], "Pt": [[8.68, 5.49, 0.85], [5.98, 1.17, 4.08], [3.7, 1.91, 5.24], [8.95, 2.09, 1.68], [0.37, 4.71, 5.7], [3.39, 7.81, 4.93], [5.56, 3.74, 6.04], [4.37, 9.97, 9.0], [4.18, 5.86, 9.14], [7.93, 8.19, 6.81], [1.56, 10.05, 4.89], [0.35, 5.16, 9.65], [5.68, 4.07, 2.25], [1.16, 3.81, 1.84], [9.03, 6.62, 4.98], [5.67, 9.19, 2.57], [2.01, 1.35, 0.86], [9.01, 5.64, 7.64], [0.75, 7.69, 6.16], [3.47, 5.48, 1.42], [1.15, 3.23, 7.88], [2.94, 8.09, 7.72]]}}, "density": {"method": "The volume that VASP's r²SCAN gave after the learned potential's quench.", "known_error": "Against 31 measured amorphous metals it was 3% high on average, and its root-mean-square error in a change was 9%.", "g_per_cm3": 12.1}, "resistivity": {"method": "Calculated by the Kubo–Greenwood formula, in r²SCAN without spin, by our plane-wave PAW DFT code, at 500 eV on a shifted 3×3×3 mesh. The formula's delta function is broadened to a half-width of 0.1 eV at 1/e of its height. The conductivity is averaged over the axes. The structure is VASP's relaxed one, with no thermal motion, so the temperature enters only by the Fermi function. Spin–orbit coupling, localisation beyond the cell, and a real sample's impurities, voids and surfaces are left out.", "known_error": "It narrowly missed our bar on 93 measured amorphous metals with under 40% of Mn, Fe and Co. It was about 10% low on average, and the root-mean-square error of the logarithm was 26% (32% among films), against 53% for one constant. By a split made afterwards, the 71 that are based on transition metals give 21% against 28%, with 83% of clearly different pairs in the right order, where our bar is 85%. All ten that measure over 300 µΩ cm came out at 0.4 to 0.7 of that. Only one of the 93 held nitrogen, and none was a boride or phosphide of an early transition metal.", "cautions": ["Some of these results are doubtful; see the notes after them."], "at_300_k_microohm_cm": 91.9, "at_other_broadenings_microohm_cm": {"0.05 eV": 88.4, "0.2 eV": 97.6, "0.4 eV": 106.0}, "notes_on_the_results": {"cautions": ["In this cell, the program found no broadening at which the conductivity is level at 300 K.", "Among the 16 checked alloys that were calculated at under 100 µΩ cm, one constant did nearly as well as this method (27% against 24%), and so good a conductor can need a larger cell."]}}, "density_of_states": {"method": "Our sums over the same levels, in r²SCAN without spin, by our plane-wave PAW DFT code, each broadened by exp(−x²/s²) with s = 0.15 eV, and counting both spins.", "known_error": "It wasn't checked against measurements. A measured Sommerfeld coefficient is larger than the bare one, by the electrons' coupling to vibrations and spins.", "at_the_fermi_level_per_ev_and_atom": 1.0}, "run_times": ["r²SCAN ground state and Kubo–Greenwood sums in our DFT code (102 atoms): 223 s on 16 vCPUs (AMD EPYC)."]}